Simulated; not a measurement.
{"series": "Capture at the (-1/-2) level of Cr on a group-IV site, in several hosts", "what_changes": "the host", "about": "These values are gathered from the members' own records, and the series may have further members that aren't given here. A pair of members is compared in the methods that have both. The methods disagree on it if two put it in opposite orders, each by more than any stated margin, and it's otherwise too close to tell if one is within that margin. Signs are counted likewise. A percentage is null where the mean size is within the margin. Agreement between methods doesn't show that they're right.", "quantities": [{"quantity": "the level above the valence band, in eV", "methods_and_checks": ["DFT, in supercells of 120 to 224 sites, with the screened hybrid HSE06, r²SCAN with 1/ε∞ of exact exchange (DD-r²SCAN), the middle-range hybrid HISS and plain r²SCAN. Each has its own band edges and its own curves, along the line between the two charges' minima. A small v is a vacancy. HSE06's levels passed their lab check, missing 55 measured ones, mostly in Si, Ge and GaN, by 0.13 eV on average (10% of the gap), while HISS's and r²SCAN's failed it. HSE06's differences within a host missed by 0.14 eV, nearly their own mean size, its only three in oxides were about 0.4 eV too shallow, and no gate oxide or silicon nitride was checked."], "members": [{"member": "Cr_Ge in germanium", "note": "Its own record has further notes. It's outside the gap in DD-r²SCAN and r²SCAN.", "HSE06": 0.76, "DD-r²SCAN": 0.78, "HISS": 0.83, "r²SCAN": 0.67}, {"member": "Cr_Si in 4H-SiC", "note": "It lies on the quasi-cubic site of Si. It's outside the gap in r²SCAN.", "HSE06": 3.01, "DD-r²SCAN": 3.2, "HISS": 3.22, "r²SCAN": 2.75}], "agreement": {"margin": 0.03, "all methods": {"on_each_member's_sign": {"agree": 2, "disagree": 0}, "on_each_pair's_order": {"agree": 1, "disagree": 0}}, "DD-r²SCAN against HSE06": {"on_each_member's_sign": {"agree": 2, "disagree": 0}, "on_each_pair's_order": {"agree": 1, "disagree": 0}, "mean_difference": 0.105, "mean_absolute_difference_as_percent_of_the_mean_size": 5.6, "mean_absolute_difference_in_changes_between_members_as_percent_of_their_mean_size": 7.6}, "HISS against HSE06": {"on_each_member's_sign": {"agree": 2, "disagree": 0}, "on_each_pair's_order": {"agree": 1, "disagree": 0}, "mean_difference": 0.14, "mean_absolute_difference_as_percent_of_the_mean_size": 7.4, "mean_absolute_difference_in_changes_between_members_as_percent_of_their_mean_size": 6.2}, "r²SCAN against HSE06": {"on_each_member's_sign": {"agree": 2, "disagree": 0}, "on_each_pair's_order": {"agree": 1, "disagree": 0}, "mean_difference": -0.175, "mean_absolute_difference_as_percent_of_the_mean_size": 9.3, "mean_absolute_difference_in_changes_between_members_as_percent_of_their_mean_size": 7.6}}}, {"quantity": "the mean of the two charges' relaxation energies, in eV", "methods_and_checks": ["DFT, in supercells of 120 to 224 sites, with the screened hybrid HSE06, r²SCAN with 1/ε∞ of exact exchange (DD-r²SCAN), the middle-range hybrid HISS and plain r²SCAN. Each has its own band edges and its own curves, along the line between the two charges' minima. A small v is a vacancy. These missed their lab check: 20 in HSE06, mostly in GaN, were too large by 0.17 eV on average (53% of their mean), as an offset and not a factor, though changes within a host were good to 28%."], "members": [{"member": "Cr_Ge in germanium", "note": "Its own record has further notes."}, {"member": "Cr_Si in 4H-SiC", "note": "It lies on the quasi-cubic site of Si.", "HSE06": 0.34, "DD-r²SCAN": 0.34, "HISS": 0.4, "r²SCAN": 0.27}]}, {"quantity": "the classical barrier to capturing an electron, in eV, where the level is in the gap and the curves give one under 2.5", "methods_and_checks": ["DFT, in supercells of 120 to 224 sites, with the screened hybrid HSE06, r²SCAN with 1/ε∞ of exact exchange (DD-r²SCAN), the middle-range hybrid HISS and plain r²SCAN. Each has its own band edges and its own curves, along the line between the two charges' minima. A small v is a vacancy. These missed their lab check: half of 16 in HSE06 were 0.12 to 2.3 eV where the measured activation energy is under 0.09, so a high one doesn't show that the real capture is slow."], "members": [{"member": "Cr_Ge in germanium", "note": "Its own record has further notes.", "HSE06": 0.01}, {"member": "Cr_Si in 4H-SiC", "note": "It lies on the quasi-cubic site of Si.", "HSE06": 0.03, "DD-r²SCAN": 0.0, "HISS": 0.0}]}]}